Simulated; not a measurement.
{"formula": "TaWO5", "space_group": "C2/c", "property": "shifts of the vibrations at Γ with pressure", "method": {"name": "harmonic modes at Γ, from force constants by displacements in r²SCAN+U, in cells with 2% less and more volume, with the shape and atoms relaxed, in the same magnetic order", "program": "The DFT code, with our own scripts for the modes and their slopes", "known_error": "We haven't tested a magnet's slopes against measurement, but in 14 insulators without moments, half of 62 measured slopes, all under 10 cm⁻¹ per GPa, were met within 0.4."}, "notes": ["A Grüneisen parameter is −d ln ν/d ln V, and a slope is that times the frequency over the bulk modulus, both at zero pressure and 0 K.", "A line whose frequency is imaginary or zero is given no shift.", "In our tests, two codes' Grüneisen parameters differed by up to 0.15 for lines above 170 cm⁻¹, and mostly by up to 0.4 for those from 90 to 150, and none under 90 was compared. For a line near 90 cm⁻¹ that pressure softens fast, they were −5.9 and −4.4.", "Polar modes are taken at their transverse frequencies.", "The cell's angles change too, so the axes' changes needn't add up to the volume's.", "A negative frequency is an imaginary one.", "The values leave out spin–orbit coupling.", "The remaining notes are on the crystal's structure and ground state.", "The gap in r²SCAN+U may be too narrow, but a U on Mo or W can also open a gap in a crystal that is really a metal.", "The magnetic orders were compared without spin–orbit coupling, which is strong on W, and can change which is lowest.", "r²SCAN+U can choose the wrong magnetic order, or give one to a crystal that really has none.", "A U can give moments to a compound with one d electron that really has none, as it does the metal SrVO₃, and VO₂, whose ions really pair."], "caution": "Some of these results are doubtful; see the notes after them.", "values": {"highest_mode_slope_cm-1_per_GPa": null, "highest_mode_gruneisen_parameter": null, "least_gruneisen_parameter_of_modes_from_50_cm-1": null, "modes": [{"frequency_cm-1": -80, "symmetry": "Bu", "allowed_in": "infrared", "gruneisen_parameter": null, "slope_cm-1_per_GPa": null, "kinetic_energy_and_motion": "O 79%, Ta 17%"}, {"frequency_cm-1": 96, "symmetry": "Bg", "allowed_in": "Raman", "gruneisen_parameter": null, "slope_cm-1_per_GPa": null, "kinetic_energy_and_motion": "O 97%"}, {"frequency_cm-1": 107, "symmetry": "Bu", "allowed_in": "infrared", "gruneisen_parameter": null, "slope_cm-1_per_GPa": null, "kinetic_energy_and_motion": "W 48%, Ta 36%, O 16%"}, {"frequency_cm-1": 117, "symmetry": "Bg", "allowed_in": "Raman", "gruneisen_parameter": null, "slope_cm-1_per_GPa": null, "kinetic_energy_and_motion": "Ta 74%, O 26%"}, {"frequency_cm-1": 135, "symmetry": "Bg", "allowed_in": "Raman", "gruneisen_parameter": null, "slope_cm-1_per_GPa": null, "kinetic_energy_and_motion": "O 96%"}, {"frequency_cm-1": 146, "symmetry": "Ag", "allowed_in": "Raman", "gruneisen_parameter": null, "slope_cm-1_per_GPa": null, "kinetic_energy_and_motion": "Ta 88%"}, {"frequency_cm-1": 148, "symmetry": "Bu", "allowed_in": "infrared", "gruneisen_parameter": null, "slope_cm-1_per_GPa": null, "kinetic_energy_and_motion": "W 53%, O 29%, Ta 18%"}, {"frequency_cm-1": 149, "symmetry": "Au", "allowed_in": "infrared", "gruneisen_parameter": null, "slope_cm-1_per_GPa": null, "kinetic_energy_and_motion": "O 82%, W 16%"}, {"frequency_cm-1": 167, "symmetry": "Au", "allowed_in": "infrared", "gruneisen_parameter": null, "slope_cm-1_per_GPa": null, "kinetic_energy_and_motion": "W 58%, O 42%"}, {"frequency_cm-1": 178, "symmetry": "Ag", "allowed_in": "Raman", "gruneisen_parameter": null, "slope_cm-1_per_GPa": null, "kinetic_energy_and_motion": "O 92%"}, {"frequency_cm-1": 187, "symmetry": "Bu", "allowed_in": "infrared", "gruneisen_parameter": null, "slope_cm-1_per_GPa": null, "kinetic_energy_and_motion": "O 76%, W 23%"}, {"frequency_cm-1": 211, "symmetry": "Au", "allowed_in": "infrared", "gruneisen_parameter": null, "slope_cm-1_per_GPa": null, "kinetic_energy_and_motion": "W 84%, O 16%"}, {"frequency_cm-1": 211, "symmetry": "Bg", "allowed_in": "Raman", "gruneisen_parameter": null, "slope_cm-1_per_GPa": null, "kinetic_energy_and_motion": "Ta 91%"}, {"frequency_cm-1": 214, "symmetry": "Bu", "allowed_in": "infrared", "gruneisen_parameter": null, "slope_cm-1_per_GPa": null, "kinetic_energy_and_motion": "O 82%"}, {"frequency_cm-1": 235, "symmetry": "Au", "allowed_in": "infrared", "gruneisen_parameter": null, "slope_cm-1_per_GPa": null, "kinetic_energy_and_motion": "O 53%, W 30%, Ta 17%"}, {"frequency_cm-1": 247, "symmetry": "Au", "allowed_in": "infrared", "gruneisen_parameter": null, "slope_cm-1_per_GPa": null, "kinetic_energy_and_motion": "O 91%"}, {"frequency_cm-1": 286, "symmetry": "Bu", "allowed_in": "infrared", "gruneisen_parameter": null, "slope_cm-1_per_GPa": null, "kinetic_energy_and_motion": "O 74%, W 25%"}, {"frequency_cm-1": 289, "symmetry": "Au", "allowed_in": "infrared", "gruneisen_parameter": null, "slope_cm-1_per_GPa": null, "kinetic_energy_and_motion": "W 52%, Ta 35%"}, {"frequency_cm-1": 294, "symmetry": "Ag", "allowed_in": "Raman", "gruneisen_parameter": null, "slope_cm-1_per_GPa": null, "kinetic_energy_and_motion": "O 100%"}, {"frequency_cm-1": 303, "symmetry": "Bu", "allowed_in": "infrared", "gruneisen_parameter": null, "slope_cm-1_per_GPa": null, "kinetic_energy_and_motion": "W 46%, Ta 38%, O 16%"}, {"frequency_cm-1": 349, "symmetry": "Bu", "allowed_in": "infrared", "gruneisen_parameter": null, "slope_cm-1_per_GPa": null, "kinetic_energy_and_motion": "O 98%"}, {"frequency_cm-1": 352, "symmetry": "Bg", "allowed_in": "Raman", "gruneisen_parameter": null, "slope_cm-1_per_GPa": null, "kinetic_energy_and_motion": "O 92%"}, {"frequency_cm-1": 357, "symmetry": "Ag", "allowed_in": "Raman", "gruneisen_parameter": null, "slope_cm-1_per_GPa": null, "kinetic_energy_and_motion": "O 100%"}, {"frequency_cm-1": 386, "symmetry": "Bg", "allowed_in": "Raman", "gruneisen_parameter": null, "slope_cm-1_per_GPa": null, "kinetic_energy_and_motion": "O 82%, Ta 18%"}, {"frequency_cm-1": 403, "symmetry": "Au", "allowed_in": "infrared", "gruneisen_parameter": null, "slope_cm-1_per_GPa": null, "kinetic_energy_and_motion": "O 95%"}, {"frequency_cm-1": 416, "symmetry": "Ag", "allowed_in": "Raman", "gruneisen_parameter": null, "slope_cm-1_per_GPa": null, "kinetic_energy_and_motion": "O 98%"}, {"frequency_cm-1": 446, "symmetry": "Bg", "allowed_in": "Raman", "gruneisen_parameter": null, "slope_cm-1_per_GPa": null, "kinetic_energy_and_motion": "O 100%"}, {"frequency_cm-1": 511, "symmetry": "Au", "allowed_in": "infrared", "gruneisen_parameter": null, "slope_cm-1_per_GPa": null, "kinetic_energy_and_motion": "O 94%; stretches Ta–O and W–O"}, {"frequency_cm-1": 539, "symmetry": "Ag", "allowed_in": "Raman", "gruneisen_parameter": null, "slope_cm-1_per_GPa": null, "kinetic_energy_and_motion": "O 100%; stretches Ta–O"}, {"frequency_cm-1": 544, "symmetry": "Bu", "allowed_in": "infrared", "gruneisen_parameter": null, "slope_cm-1_per_GPa": null, "kinetic_energy_and_motion": "O 97%; stretches W–O and Ta–O"}, {"frequency_cm-1": 572, "symmetry": "Bu", "allowed_in": "infrared", "gruneisen_parameter": null, "slope_cm-1_per_GPa": null, "kinetic_energy_and_motion": "O 98%; stretches W–O and Ta–O"}, {"frequency_cm-1": 590, "symmetry": "Au", "allowed_in": "infrared", "gruneisen_parameter": null, "slope_cm-1_per_GPa": null, "kinetic_energy_and_motion": "O 97%; stretches Ta–O and W–O"}, {"frequency_cm-1": 675, "symmetry": "Bg", "allowed_in": "Raman", "gruneisen_parameter": null, "slope_cm-1_per_GPa": null, "kinetic_energy_and_motion": "O 100%; stretches W–O and Ta–O"}, {"frequency_cm-1": 691, "symmetry": "Ag", "allowed_in": "Raman", "gruneisen_parameter": null, "slope_cm-1_per_GPa": null, "kinetic_energy_and_motion": "O 100%; stretches Ta–O and W–O"}, {"frequency_cm-1": 697, "symmetry": "Bu", "allowed_in": "infrared", "gruneisen_parameter": null, "slope_cm-1_per_GPa": null, "kinetic_energy_and_motion": "O 99%; stretches W–O"}, {"frequency_cm-1": 704, "symmetry": "Bg", "allowed_in": "Raman", "gruneisen_parameter": null, "slope_cm-1_per_GPa": null, "kinetic_energy_and_motion": "O 100%; stretches W–O"}, {"frequency_cm-1": 867, "symmetry": "Au", "allowed_in": "infrared", "gruneisen_parameter": null, "slope_cm-1_per_GPa": null, "kinetic_energy_and_motion": "O 98%; stretches Ta–O and W–O"}, {"frequency_cm-1": 927, "symmetry": "Bg", "allowed_in": "Raman", "gruneisen_parameter": null, "slope_cm-1_per_GPa": null, "kinetic_energy_and_motion": "O 99%; stretches W–O"}, {"frequency_cm-1": 956, "symmetry": "Ag", "allowed_in": "Raman", "gruneisen_parameter": null, "slope_cm-1_per_GPa": null, "kinetic_energy_and_motion": "O 100%; stretches W–O and Ta–O"}], "bulk_modulus_GPa": 218, "percent_change_of_axes_for_1_percent_of_volume": {"a": 0.36, "b": 0.19, "c": 0.57}}, "structure": {"cell": {"a": 8.41, "b": 6.267, "c": 7.117, "beta": 114.77}, "sites": [["Ta", "4e", 0, 0.4714, 0.25], ["W", "4a", 0, 0, 0], ["O", "4e", 0, 0.1437, 0.25], ["O", "8f", 0.0148, 0.3159, 0.9545], ["O", "8f", 0.244, 0.0287, 0.6309]], "relaxed_in": "r²SCAN+U (U = 3 eV on W)", "starting_structure": "a calculated one from the Alexandria database"}, "ground_state": {"method": "r²SCAN+U", "program": "dft", "energy_above_hull_meV_per_atom": 29, "magnetic_order": "antiferromagnetic"}, "notes_on_the_results": {"notes": ["The line at 146 cm⁻¹ moves too unevenly on the two sides to have a single slope. Squeezing and stretching give Grüneisen parameters of 0.53 and −0.79. Any other figure for such a line is the mean of the two sides', and counts as no value.", "An imaginary frequency means that in r²SCAN+U the crystal would distort along that vibration. Moving the atoms along the vibration at 80i cm⁻¹ would lower the space group to Cc.", "No shift counts as a value, since the structure is unstable as calculated.", "Its harmonic spectrum, by frozen waves, has a mode of 79i cm⁻¹ at Γ, so the crystal may distort at 0 K, and all of this is for the undistorted structure."]}, "run_times": {"this_property": ["r²SCAN+U relaxation in a fixed cell, 9 runs (28 atoms, 120 k-points, spin-polarised): from 23 s (1 step) to 3.0 min (5 steps) on 16 vCPUs, summing to 11 min.", "r²SCAN+U finite-difference Γ-point phonons with their ground state, 3 runs (28 atoms, 48 k-points, spin-polarised): 9.1 to 15 min each on 16 vCPUs (AMD EPYC), summing to 35 min.", "Together these used 12 vCPU-hours."]}}